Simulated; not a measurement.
{"material": "amorphous Hf₇₈Ba₁₁Si₁₁ oxide", "family": "optical oxide films and glasses", "design": {"base": "Hf", "second": "Si", "second_percent": 11, "third": "Ba", "third_percent": 11, "fourth": null, "fourth_percent": 0}, "nominal_atomic_percent": {"Ba": 3.81, "Hf": 26.99, "O": 65.4, "Si": 3.81}, "method": "One cell of this glass, which learned potentials quenched from the melt and DFT then relaxed. One cell's values scatter about the glass's. Springs kept the hot anions from pairing. So fast a quench leaves more disorder than a real glass has, and the composition may really crystallise or unmix. VASP then calculated the cells in r²SCAN+rVV10 at one k-point, without spin. A cell counts as relaxed if no force is over 0.15 eV/Å. A learned potential proposes how the ions follow a strain or a field, and directions in which it slides are pinned. That can leave one cell's modulus a fifth too high. The moduli are Voigt's averages, an upper bound. Neighbours are counted within 1.32 times the cation's usual distance to its three nearest anions, and their means are over the cations. The mean bond length averages each kind of bond's median. The formation energy is from the elements' crystals and molecules, whose runs had their own cutoff and k-meshes, with no correction. The electrons' responses are plain r²SCAN's. The spectrum is of independent electrons on a finer mesh, with the empty bands raised by HSE06's shift. Tauc's line is fitted where α is 30,000 to 200,000 per cm, and no gap is given where it ends well below the cells' lowest transitions. The index is at 633 nm, from ε∞ in a finite field, with that spectrum's dispersion.", "check_against_measurements": {"summary": "Against measurements on dense films and bulk glasses of oxides and oxynitrides, this method's mean error, and its root-mean-square error in a change, were: density 1% low and 5% (45 cases); Young's modulus 18% low and 21% (29 cases); index 1% high and 3% (34 cases); dielectric constant κ 3% low and 37% (76 cases); Tauc gap 13% low and 23% (31 cases, and 1 with no value). Over amorphous materials of all sorts, they were 1% high and 2% for 50 bond lengths, and 1% high and 13% for 53 coordination numbers. No formation energy or thermal conductivity was compared.", "properties": {"density": {"bar": "met", "least_change_taken_as_resolved": "12%"}, "Young's modulus": {"bar": "missed, with an error in a change of 21% (23% among films), against a bar of 11% and 64% for predicting no change", "least_change_taken_as_resolved": "26%"}, "refractive index": {"bar": "missed, with an error in a change of 4.1% among films, against a bar of 3.5% and 19% for predicting no change", "least_change_taken_as_resolved": "7%"}, "dielectric constant κ": {"bar": "missed, with an error in a change of 37% (45% among films), against a bar of 15% and 90% for predicting no change", "least_change_taken_as_resolved": "57%"}, "Tauc gap": {"bar": "missed, with an error in a change of 23%, against a bar of 9% and 39% for predicting no change", "least_change_taken_as_resolved": "26%"}, "mean bond length": {"bar": "missed, with an error in a change of 2.7% among films, against a bar of 2% and 22% for predicting no change", "least_change_taken_as_resolved": "4%"}, "mean coordination number": {"bar": "missed, with an error in a change of 13% (15% among films), against a bar of 10% and 69% for predicting no change", "least_change_taken_as_resolved": "17%"}}}, "atoms_in_the_cell": {"Ba": 4, "Hf": 27, "O": 66, "Si": 4}, "density_g_per_cm3": 7.902, "youngs_modulus_gpa": 112.86, "mean_coordination": 6.171, "mean_bond_length_angstrom": 2.167, "formation_energy_ev_per_atom": -3.614, "static_dielectric_constant": 15.826, "refractive_index": 1.959, "tauc_gap_ev": 5.646, "bulk_modulus_gpa": 96.555, "shear_modulus_gpa": 43.235, "electronic_dielectric_constant": 3.74, "hse06_gap_between_levels_at_gamma_ev": 5.232, "failures": [], "structure_from_the_learned_potential": {"cubic_cell_side_angstrom": 11.137, "positions_angstrom": {"Ba": [[3.642, 5.831, 1.134], [7.366, 8.757, 7.041], [10.098, 7.698, 1.984], [0.816, 6.033, 5.865]], "Hf": [[2.534, 2.441, 4.657], [2.433, 1.878, 8.247], [6.388, 4.992, 8.877], [4.477, 5.791, 5.624], [0.063, 9.932, 7.836], [5.257, 2.764, 6.634], [8.861, 10.273, 10.272], [6.245, 8.58, 0.235], [10.949, 1.759, 6.302], [5.502, 3.604, 3.197], [4.468, 1.425, 1.356], [5.809, 0.418, 9.126], [4.85, 10.893, 5.462], [9.767, 0.319, 2.122], [0.962, 10.876, 11.045], [0.678, 10.11, 4.782], [8.609, 5.216, 4.482], [8.199, 1.874, 4.545], [9.271, 7.057, 9.773], [10.911, 3.421, 2.565], [3.514, 9.577, 1.635], [0.075, 2.759, 10.368], [7.548, 2.427, 0.716], [6.506, 10.704, 2.766], [2.948, 5.114, 8.828], [6.241, 7.597, 3.659], [8.563, 2.235, 8.434]], "O": [[7.337, 6.698, 9.016], [8.111, 0.228, 0.862], [11.05, 7.418, 10.658], [6.181, 1.46, 5.201], [1.208, 0.46, 7.428], [5.33, 10.462, 0.983], [1.485, 3.674, 3.505], [8.263, 4.279, 8.13], [10.602, 11.085, 9.557], [5.722, 7.301, 5.573], [10.37, 10.866, 6.145], [4.296, 8.198, 3.044], [6.325, 6.537, 0.842], [0.235, 4.028, 0.738], [1.538, 1.407, 10.057], [6.365, 1.719, 2.398], [3.055, 5.94, 7.067], [7.286, 3.716, 4.481], [5.316, 5.654, 3.546], [10.565, 2.464, 8.26], [10.201, 5.135, 3.312], [10.544, 10.006, 3.333], [1.762, 8.886, 0.613], [9.905, 4.369, 6.026], [6.968, 8.852, 2.131], [4.717, 3.512, 1.326], [2.782, 0.237, 0.978], [6.523, 9.723, 9.759], [1.977, 9.06, 3.395], [7.979, 0.409, 8.939], [1.562, 3.753, 9.268], [5.682, 10.72, 7.232], [8.422, 6.278, 6.241], [0.114, 1.35, 1.102], [5.908, 1.575, 10.924], [2.291, 6.719, 9.984], [8.377, 8.436, 11.026], [3.907, 2.22, 3.185], [1.381, 0.812, 4.645], [2.9, 6.806, 4.624], [8.088, 6.9, 3.623], [0.669, 8.716, 6.283], [9.107, 2.489, 10.469], [10.207, 6.033, 8.205], [8.765, 1.818, 6.45], [7.318, 4.286, 1.951], [1.365, 9.278, 9.359], [3.492, 9.377, 5.447], [7.027, 4.197, 10.669], [1.496, 2.949, 6.381], [6.302, 9.616, 4.531], [3.894, 0.788, 9.015], [4.649, 5.339, 9.763], [8.865, 5.865, 0.293], [10.351, 10.086, 0.698], [9.502, 8.899, 8.662], [4.289, 8.236, 0.363], [10.261, 2.17, 4.349], [8.273, 0.126, 3.617], [4.287, 3.809, 5.038], [9.036, 2.338, 2.238], [5.766, 4.799, 6.94], [4.494, 10.938, 3.196], [3.809, 3.376, 7.955], [6.419, 2.381, 8.249], [3.739, 1.388, 6.181]], "Si": [[3.17, 8.347, 4.256], [1.398, 7.993, 10.378], [7.391, 5.334, 0.696], [9.209, 5.235, 7.225]]}}, "structure_relaxed_by_dft": {"cubic_cell_side_angstrom": 11.116, "positions_angstrom": {"Ba": [[3.631, 5.832, 1.14], [7.37, 8.749, 7.021], [10.046, 7.692, 1.997], [0.818, 5.968, 5.814]], "Hf": [[2.534, 2.442, 4.647], [2.429, 1.877, 8.226], [6.363, 4.959, 8.864], [4.477, 5.781, 5.611], [0.058, 9.915, 7.824], [5.253, 2.761, 6.613], [8.843, 10.257, 10.255], [6.236, 8.565, 0.227], [10.934, 1.763, 6.282], [5.485, 3.586, 3.197], [4.456, 1.42, 1.343], [5.815, 0.422, 9.108], [4.834, 10.872, 5.45], [9.753, 0.315, 2.119], [0.964, 10.854, 11.022], [0.682, 10.084, 4.786], [8.581, 5.204, 4.476], [8.184, 1.864, 4.53], [9.249, 7.037, 9.76], [10.89, 3.409, 2.557], [3.502, 9.557, 1.629], [0.079, 2.75, 10.345], [7.54, 2.425, 0.718], [6.498, 10.693, 2.75], [2.945, 5.107, 8.808], [6.228, 7.59, 3.647], [8.562, 2.231, 8.413]], "O": [[7.314, 6.673, 9.011], [8.091, 0.227, 0.865], [11.022, 7.401, 10.654], [6.164, 1.447, 5.172], [1.215, 0.456, 7.401], [5.323, 10.445, 0.971], [1.475, 3.689, 3.515], [8.248, 4.266, 8.125], [10.577, 11.088, 9.534], [5.701, 7.309, 5.567], [10.349, 10.848, 6.138], [4.291, 8.191, 3.04], [6.312, 6.533, 0.871], [0.235, 4.026, 0.735], [1.541, 1.396, 10.027], [6.353, 1.725, 2.396], [3.05, 5.929, 7.045], [7.261, 3.698, 4.487], [5.319, 5.648, 3.551], [10.562, 2.464, 8.241], [10.176, 5.124, 3.313], [10.529, 9.992, 3.335], [1.756, 8.866, 0.618], [9.871, 4.337, 6.015], [6.964, 8.838, 2.125], [4.709, 3.513, 1.318], [2.772, 0.234, 0.966], [6.532, 9.706, 9.73], [1.957, 9.028, 3.376], [7.972, 0.404, 8.908], [1.567, 3.748, 9.264], [5.678, 10.706, 7.212], [8.41, 6.271, 6.24], [0.117, 1.358, 1.106], [5.913, 1.572, 10.901], [2.284, 6.708, 9.958], [8.361, 8.42, 11.018], [3.886, 2.21, 3.163], [1.381, 0.812, 4.638], [2.897, 6.775, 4.593], [8.078, 6.904, 3.644], [0.645, 8.678, 6.277], [9.088, 2.478, 10.45], [10.199, 6.009, 8.202], [8.757, 1.808, 6.435], [7.304, 4.279, 1.967], [1.351, 9.267, 9.347], [3.455, 9.37, 5.429], [7.011, 4.188, 10.658], [1.495, 2.966, 6.366], [6.282, 9.612, 4.517], [3.898, 0.791, 8.99], [4.639, 5.338, 9.761], [8.846, 5.853, 0.302], [10.335, 10.067, 0.692], [9.497, 8.876, 8.666], [4.278, 8.223, 0.356], [10.249, 2.16, 4.324], [8.262, 0.121, 3.602], [4.27, 3.796, 5.026], [9.013, 2.334, 2.242], [5.773, 4.786, 6.91], [4.478, 10.925, 3.172], [3.816, 3.38, 7.939], [6.413, 2.387, 8.238], [3.728, 1.389, 6.166]], "Si": [[3.151, 8.322, 4.242], [1.39, 7.977, 10.365], [7.371, 5.324, 0.708], [9.196, 5.22, 7.218]]}}, "run_times": ["melt and quench on the learned potential PET-MAD-S 1.6 (with VASP's single points, to correct its pressure), 6 runs (98 to 101 atoms): 4,189 to 13,715 s each on 4 vCPUs (AMD EPYC, Intel Xeon).", "r²SCAN+rVV10 relaxation in VASP, 6 runs (98 to 101 atoms): 394 to 1,651 s each on 16 vCPUs (AMD EPYC, Intel Xeon).", "r²SCAN response to a field in VASP, 4 runs (98 to 101 atoms): 1,567 to 3,409 s each on 16 vCPUs (AMD EPYC, Intel Xeon).", "r²SCAN+rVV10 force constants in VASP, 4 runs (98 to 101 atoms): 554 to 2,447 s each on 16 vCPUs (AMD EPYC, Intel Xeon).", "r²SCAN+rVV10 elastic constants in VASP, 5 runs (98 to 101 atoms): 842 to 4,617 s each on 16 vCPUs (AMD EPYC, Intel Xeon).", "HSE06 levels in VASP, 4 runs (98 to 101 atoms): 386 to 442 s each on 16 vCPUs (AMD EPYC).", "r²SCAN optical spectrum in VASP, 4 runs (98 to 101 atoms): 691 to 873 s each on 16 vCPUs (AMD EPYC).", "r²SCAN+rVV10 elastic constants in VASP, with no result: 931 s on 16 vCPUs (AMD EPYC)."]}